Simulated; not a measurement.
{"formula": "Sr6NiRu2O12", "space_group": "C2/m", "property": "effective masses", "method": {"name": "r²SCAN+U without spin–orbit coupling or phonons, as the bare bands' conductivity masses, averaged over each edge's carriers at 300 K", "program": "The DFT code and BoltzTraP2 26.3.1"}, "notes": ["A carrier's mass is the harmonic mean over directions.", "The distance to the next band is the least at one k-point, among the states within 0.1 eV of the edge.", "The moments are held in their order, which a real crystal may have lost at 300 K. Another order, even of nearly the same energy, can halve or double a heavy mass.", "Values are capped at 50 mₑ. A heavier mass is only rough, and the interpolation's noise can make it far too light.", "The calculated cell is nearly 6 copies of a smaller one. That folds the bands, so the next band can be the same one, brought from another wavevector.", "These masses can depend strongly on the U, and with the same U two codes differed by a quarter in one of our tests. Real carriers in such a crystal may hop as small polarons, which are left out.", "The remaining notes are on the crystal's structure and ground state.", "r²SCAN+U can choose the wrong magnetic order, or give one to a crystal that really has none."], "caution": "Some of these results are doubtful; see the notes after them.", "structure": {"cell": {"a": 16.538, "b": 5.517, "c": 6.882, "beta": 113.59}, "sites": [["Sr", "4i", 0.112, 0, 0.7089], ["Sr", "4i", 0.2075, 0, 0.2907], ["Sr", "4i", 0.4516, 0, 0.7127], ["Ni", "2a", 0, 0, 0], ["Ru", "4i", 0.3339, 0, 0.0009], ["O", "4e", 0.25, 0.25, 0], ["O", "4i", 0.0561, 0, 0.3305], ["O", "4i", 0.2805, 0, 0.683], ["O", "4i", 0.3855, 0, 0.3162], ["O", "8j", 0.0859, 0.2581, 0.0001]], "relaxed_in": "r²SCAN+U (U = 2.4 eV on Ni)", "starting_structure": "a guess, made by putting other elements into another crystal's structure, and relaxing or resizing it with learned potentials"}, "values": {"electron_mass_mₑ": 38, "electron_masses_by_direction_mₑ": {"along b": 18, "at 23° from [101]": 48, "at 24° from [10−1]": "over 50"}, "electron_density_of_states_mass_mₑ": 20, "effective_density_of_conduction_states_at_300_K_per_cm3": 2.2e+21, "distance_to_the_next_conduction_band_of_its_spin_eV": 0.0, "hole_mass_mₑ": 7.1, "hole_masses_by_direction_mₑ": {"along b": 2.7, "at 26° from the normal to the ab plane": 27, "at 7° from [10−1]": "over 50"}, "hole_density_of_states_mass_mₑ": 6.0, "effective_density_of_valence_states_at_300_K_per_cm3": 3.7e+20, "distance_to_the_next_valence_band_of_its_spin_eV": 0.14}, "ground_state": {"method": "r²SCAN+U", "program": "dft", "energy_above_hull_meV_per_atom": 0, "magnetic_order": "antiferromagnetic"}, "notes_on_the_results": {"notes": ["Electrons: 18.4 mₑ along b, 48.4 at 23° from [101] and 340 at 24° from [10−1], with a harmonic mean of 38.5. Their density-of-states mass, with all bands and valleys, is 20.0 mₑ. At the edge's own wavevector, the next band of its spin lies 0.05 eV higher. Among the states within 0.1 eV of the edge, that vertical distance falls to zero.", "Holes: 2.71 mₑ along b, 27.4 at 26° from the normal to the ab plane and 50 at 7° from [10−1], with a harmonic mean of 7.05. Their density-of-states mass, with all bands and valleys, is 5.97 mₑ. At the edge's own wavevector, the next band of its spin lies 0.21 eV lower. Among the states within 0.1 eV of the edge, that vertical distance falls to about 0.14 eV.", "The gap of these bands, 1.29 eV, is well under HSE06's, 2.22, but HSE06 can overstate the gaps of such compounds, so either may be the nearer.", "The remaining notes are on the crystal's structure and ground state.", "The crystal has moments on Ru, which has no U, and in our tests on such compounds the gap in r²SCAN+U was typically a third of HSE06's.", "The ground state leaves out spin–orbit coupling, which is strong on Ru, and can change or remove the moments, and with them the order and any gap."], "on_the_method": {"known_error": "We have no test on magnets or on bands as narrow as its electrons' and holes', whose masses depend strongly on the functional and the U, and whose real carriers often hop as small polarons."}}, "run_times": {"this_property": ["r²SCAN+U single point with band energies, 7 runs (42 atoms, 80 k-points, spin-polarised): from 51 s (bands at 1 k-point) to 3.1 min (bands at 160 k-points) on 16 vCPUs (AMD EPYC), summing to 16 min.", "BoltzTraP2, band interpolation and Boltzmann transport (42 atoms, 26 bands, 165 irreducible k-points): 7 s on 4 vCPUs (AMD EPYC).", "Together these used 4.4 vCPU-hours."]}}